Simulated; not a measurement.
{"formula": "Gd5Ga3", "space_group": "P4/ncc", "property": "magnetic ground state among collinear orders", "method": {"name": "r²SCAN", "program": "dft", "known_error": "On compounds whose moments are Gd's in our tests, it told rightly whether a magnet has a net moment or is an antiferromagnet in 74 of 88, and gave a net moment to 14 of the 68 antiferromagnets. Its competing phases and elements may have used any of our builds. Put on one zero, their energies agreed within 0.13 meV per atom in nine of ten, but about one magnetic run in fifty ended in another state."}, "notes": ["The moments are spins alone, and a site's is that within a sphere whose radius is about 0.4 of its atom's shortest bond.", "A label such as Gd1 counts that element's sites, in the structure's order.", "r²SCAN can choose the wrong magnetic order in a metal."], "caution": "Some of these results are doubtful; see the notes after them.", "structure": {"origin_choice": 2, "cell": {"a": 7.618, "c": 14.56}, "sites": [["Gd", "4c", 0.25, 0.25, 0.2293], ["Gd", "16g", 0.0667, 0.5941, 0.1003], ["Ga", "4c", 0.25, 0.25, 0.011], ["Ga", "8f", 0.1312, 0.8688, 0.25]], "relaxed_in": "r²SCAN", "starting_structure": "a measured one from the Crystallography Open Database"}, "values": {"magnetic_order": "antiferromagnetic", "kind_of_order_is_decided_in_this_method": true, "net_moment_μB_per_formula_unit": 0.0, "site_moments_μB": {"Gd1": [7.24, -7.24], "Gd2": [7.33, -7.33], "Ga1": [0.12, -0.12]}, "list_of_orders": [{"order": "the ground state's order (spins opposed in none of the Gd2–Gd2 pairs at 3.39 Å, all of the Gd1–Gd2 pairs at 3.50 Å and none at 3.65 Å)", "energy_meV_per_magnetic_atom": -11.4}, {"order": "spins opposed in none of the Gd2–Gd2 pairs at 3.39 Å, none of the Gd1–Gd2 pairs at 3.50 Å and all at 3.65 Å", "energy_meV_per_magnetic_atom": -7.5}, {"order": "spins opposed in none of the Gd2–Gd2 pairs at 3.39 Å, half of the Gd1–Gd2 pairs at 3.50 Å and half at 3.65 Å", "energy_meV_per_magnetic_atom": -4.3}, {"order": "parallel spins", "energy_meV_per_magnetic_atom": 0}, {"order": "spins opposed in all of the Gd2–Gd2 pairs at 3.39 Å, half of the Gd1–Gd2 pairs at 3.50 Å and half at 3.65 Å", "energy_meV_per_magnetic_atom": 23}]}, "ground_state": {"method": "r²SCAN", "program": "dft", "energy_above_hull_meV_per_atom": 1}, "notes_on_the_results": {"notes": ["By their coarse meshes of k-points, the list's energies can be several meV off.", "Spins are parallel out to 3.41 Å, and opposed in all of the Gd1–Gd2 pairs at 3.51 Å and in none at 3.66 Å.", "This is the lowest state found from 79 collinear starts. The list's distances and energies, per Gd, are from rougher runs with fewer k-points, on the structure relaxed from parallel spins. With the two compared states relaxed and with the full k-points, this state lies 16.8 meV per Gd below parallel spins. The list leaves out further states, from −0.4 up."]}}